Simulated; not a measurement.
{"solid": "PtAl", "about": "A crystal that was tested as a rival to conductors in their atomic layer deposition. It may be unstable, or no solid at these temperatures. It was relaxed from a database's structure, with no shaking. No other forms were searched, so this needn't be the lowest or the usual one.", "method": "Plane-wave PAW DFT, with no Hubbard U or spin–orbit coupling. rev-vdW-DF2 made the structures, and the other functionals are single points on those. Each energy had a search for lower electronic states, and is extrapolated to no smearing. optB88-vdW is close kin to rev-vdW-DF2, so their agreement shows little, and RPBE has no dispersion, which leaves layered and molecular crystals strained or unbound. Every functional's thermal terms come from rev-vdW-DF2's harmonic phonons (by phonopy), at a fixed volume, with no electronic, magnetic or configurational entropy. Melting, sublimation and other changes of phase are ignored.", "lab_check": "Against 26 measured enthalpies of formation of silicides and aluminides, the mean absolute error was 0.032 eV an atom (5.9% of the mean size) in rev-vdW-DF2, 0.046 (8.6%) in r²SCAN+rVV10, 0.049 (9.1%) in optB88-vdW and 0.026 (4.8%) in RPBE. In rev-vdW-DF2, 226 differences between them of over 0.1 eV an atom (0.29 on average) were 15% off, and 100% had the right sign. So rev-vdW-DF2 met our pass mark (0.07 eV an atom and 15%, with differences under 50% off and 85% right in sign). Other solids weren't checked.", "formation_in_eV_an_atom": {"from": "solid Pt and solid Al", "static_energy": {"rev-vdW-DF2": -1.037, "r²SCAN+rVV10": -1.093, "optB88-vdW": -1.053, "RPBE": -1.025}, "agreement_on_that": "The methods agree on the sign, and range over 0.07 eV an atom, or 6% of their mean.", "enthalpy_at_298_K": {"rev-vdW-DF2": -1.035, "r²SCAN+rVV10": -1.091, "optB88-vdW": -1.051, "RPBE": -1.022}, "free_energy_at_200_°C": {"rev-vdW-DF2": -1.02, "r²SCAN+rVV10": -1.076, "optB88-vdW": -1.035, "RPBE": -1.007}, "free_energy_at_300_°C": {"rev-vdW-DF2": -1.016, "r²SCAN+rVV10": -1.072, "optB88-vdW": -1.032, "RPBE": -1.004}, "free_energy_at_400_°C": {"rev-vdW-DF2": -1.013, "r²SCAN+rVV10": -1.069, "optB88-vdW": -1.029, "RPBE": -1.0}}, "in_rev-vdW-DF2": {"space_group": "P2_13 (198)", "volume_in_Å³_an_atom": 14.71, "shortest_distances_in_Å": {"Al–Al": 3.032, "Al–Pt": 2.616, "Pt–Pt": 3.031}, "structure": {"cell": {"a_Å": 4.901, "b_Å": 4.901, "c_Å": 4.901, "alpha": 90.0, "beta": 90.0, "gamma": 90.0}, "fractional_positions": "Al 0.8438 0.8438 0.8438; Al 0.6562 0.1562 0.3438; Al 0.3438 0.6562 0.1562; Al 0.1562 0.3438 0.6562; Pt 0.1558 0.1558 0.1558; Pt 0.3442 0.8442 0.6558; Pt 0.6558 0.3442 0.8442; Pt 0.8442 0.6558 0.3442"}, "phonons": {"atoms_in_the_supercell": 32, "highest_in_cm⁻¹_with_no_LO–TO_splitting": 361, "zero_point_energy_in_eV_an_atom": 0.036, "entropy_at_298_K_in_J/K_a_mole_of_formula_units": 63.8}}, "run_times": ["rev-vdW-DF2 relaxation of a crystal (8 atoms): 7 s on 16 vCPUs (AMD EPYC).", "rev-vdW-DF2 single point, with a search for lower electronic states (8 atoms): 11 s on 16 vCPUs (AMD EPYC).", "r²SCAN+rVV10 single point, with a search for lower electronic states (8 atoms): 18 s on 16 vCPUs (AMD EPYC).", "optB88-vdW single point, with a search for lower electronic states (8 atoms): 12 s on 16 vCPUs (AMD EPYC).", "RPBE single point, with a search for lower electronic states (8 atoms): 11 s on 16 vCPUs (AMD EPYC).", "rev-vdW-DF2 forces for phonopy's finite displacements, in the DFT code (32 atoms): 40 s on 16 vCPUs (AMD EPYC)."]}